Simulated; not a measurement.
{"formula": "CePd5Al2", "space_group": "I4/mmm", "property": "magnetic ground state among collinear orders", "method": {"name": "r²SCAN", "program": "dft", "known_error": "On compounds of Ce, Yb and the actinides in our tests, it told rightly whether a magnet has a net moment or is an antiferromagnet in 29 of 41, and gave moments to 30 of 43 that have no magnetic order. Its competing phases and elements may have used any of our builds. Put on one zero, their energies agreed within 0.13 meV per atom in nine of ten, but about one magnetic run in fifty ended in another state."}, "notes": ["The moments are spins alone, and a site's is that within a sphere whose radius is about 0.4 of its atom's shortest bond.", "The polarisation is averaged over about 0.1 eV.", "r²SCAN leaves the 4f electron of trivalent Ce at the Fermi level, which can make an insulator a metal. A partly filled 4f shell has several states in r²SCAN, and a calculation can end in one that is up to 0.1 eV per atom above the lowest.", "r²SCAN can give a metal moments that are too large, or that the real one lacks, and can choose the wrong order.", "The moment on Ce is the spin alone, without the orbital moment, which opposes the spin and is usually larger."], "caution": "Some of these results are doubtful; see the notes after them.", "structure": {"cell": {"a": 4.165, "c": 14.954}, "sites": [["Ce", "2a", 0, 0, 0], ["Pd", "2b", 0, 0, 0.5], ["Pd", "8g", 0, 0.5, 0.1467], ["Al", "4e", 0, 0, 0.2535]], "relaxed_in": "r²SCAN", "starting_structure": "a calculated one from the Materials Project"}, "values": {"magnetic_order": "ferromagnetic", "kind_of_order_is_decided_in_this_method": false, "net_moment_μB_per_formula_unit": 0.83, "magnetisation_T": 0.074, "site_moments_μB": {"Ce": 0.8}, "spin_polarisation_at_fermi_level_percent": 54, "list_of_orders_from_another_structure_or_filling": [{"order": "spins opposed in half of the Ce–Ce pairs at 4.16 Å and half at 8.01 Å", "energy_meV_per_magnetic_atom": -107}, {"order": "spins opposed in all of the Ce–Ce pairs at 4.16 Å and half at 8.01 Å", "energy_meV_per_magnetic_atom": -58}, {"order": "parallel spins", "energy_meV_per_magnetic_atom": 0}, {"order": "spins opposed in none of the Ce–Ce pairs at 4.16 Å and all at 8.01 Å", "energy_meV_per_magnetic_atom": 14.0}]}, "measured": ["Measured: saturation moment per atom 0.25 μB (tetragonal ZrNi2Al5-type, single crystal, in a saturating field, 0.3 K, capacitive Faraday magnetometry)."], "ground_state": {"method": "r²SCAN", "program": "dft", "energy_above_hull_meV_per_atom": 0}, "notes_on_the_results": {"notes": ["Opposed spins lay about as low or lower in the rougher runs, and that order may not have been relaxed in the structure by which parallel spins then gained, so the kind of order isn't decided.", "By their coarse meshes of k-points, the list's energies can be several meV off.", "This is the lowest state found from five collinear starts. The list's distances and energies, per Ce, are from rougher runs with fewer k-points, on the structure to which parallel spins first relaxed. With the two compared states relaxed and with the full k-points, the best other state lies 5.5 meV per Ce higher. The list leaves out the state without moments, which lies at +75.", "Parallel spins gain 107 meV per Ce by a distortion that changes the crystal's symmetry, to which an opposed order led, and the comparison allows for that. Much of that gain may come from another filling of the f orbitals, and not from the atoms' moves.", "The list is from before parallel spins gained 107 meV per Ce, so its differences hold much of that gain, and aren't couplings of the spins."]}}